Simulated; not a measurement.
{"step": "MoCl5* → MoCl4* + Cl*", "covered_by": "Al*, 16 in the cell, or 14.3 a nm²", "face": "Mo(110)", "about": "Part of a network of reactions for the thermal atomic layer deposition of Mo on itself. The slab was cut from the crystal at rev-vdW-DF2's lattice (a = 3.149 Å), and is 6.7 Å thick, with its lowest 50% of atoms held. In rev-vdW-DF2's tests of this slab with Cl, CO and an adatom, a finer k-mesh than the energies' moved an energy of adsorption by up to 0.03 eV (1.5%), a wider cell (where the site was the same) by 0.02 eV (0.8%), and more held layers by 0.02 eV (0.9%), where the percentages are of those energies' mean size. ", "method": "Plane-wave PAW DFT in our DFT code. rev-vdW-DF2 made the structures and vibrations, from starts that learned potentials proposed, and r²SCAN+rVV10, optB88-vdW and RPBE are single points on those structures. optB88-vdW is close kin to rev-vdW-DF2, so their agreement shows little. RPBE has no dispersion, so it binds large fragments too weakly, to the slab and to each other. A star marks what is adsorbed. Energies are electronic, with no zero-point energy unless they say so. PET-MAD ran with D3 dispersion. The slab is Mo64, with its lowest 32 atoms held, in a cell of 1.12 nm² by 27.5 Å, with a dipole correction. Its k-mesh is 2×2 shifted for structures and 3×3 for energies, which are extrapolated from a Gaussian smearing of 0.2 eV. Each energy had a search for lower electronic states. rev-vdW-DF2's also tested for a magnet, and the other methods have spin only where it found one. In a bond or a structure the slab's atoms are marked (s) and the layer's (l), and z is from the slab's highest atom under the layer alone. Atoms count as bonded within 1.22 times the sum of their covalent radii plus 0.1 Å, and hollows of different stacking aren't told apart. Wavenumbers are with the slab held still, so by the reduced mass the stretch of a bond to one of its atoms is too low, by up to about half where that atom is much the lighter. The layer is held still too, so the stretch of a heavy atom's bond to one of its light atoms can be several times too low. The layer serves as the surface. Its atoms stay near their places in the lowest arrangement found in which all touch the slab, and none of the slab's moves by over about 1.8 Å. Each energy is taken against that layer alone. Whatever the equation names is added to the whole layer. Whether such a layer would form, or last at a process's temperature, isn't tested here. Each reactant and product is at its lowest found, in a cell of its own with the whole layer.", "the_layer_alone_in_rev-vdW-DF2": {"copies_by_their_bonds": {"Al to 3 Mo": 16}, "contacts_of_bonding_length_between_copies": {"Al–Al": 48}}, "search": "The learned potential PET-MAD began 18 scans and 40 guesses with the bonds half made, and refined the lowest. DFT tried 3 of its lowest paths, and a lower one may exist. Moves between sites are taken to be faster than the step.", "known_errors": ["Against 15 barriers of small molecules on Ru, Rh, Ir and NiAl, derived from measurements (three are those of functionals that match molecular beams, one of them RPBE), the mean absolute error was 0.41 eV (46% of the mean size) in rev-vdW-DF2, 0.50 (55%) in r²SCAN+rVV10, 0.35 (39%) in optB88-vdW and 0.16 (18%) in RPBE. On average rev-vdW-DF2 put the 7 from the gas 0.56 eV (77%) too low, the 5 splittings on the surface 0.29 eV (31%) too low and the 3 recombinations 0.28 eV (22%) too high. In rev-vdW-DF2, 29 differences between them of over 0.2 eV (0.87 on average) were 58% off, and 86% had the right sign. So rev-vdW-DF2 missed our pass mark (0.2 eV and 25%, with differences under 50% off and 85% right in sign). RPBE met it. Trends between faces are barely tested. No measured case had a halogen, a precursor or a large ligand, or was on Mo or a silicide.", "In all 26 whole reactions that were checked against tabulated enthalpies (of metal halides, carbonyls and RuO₄), all four methods put the way from the gaseous precursor to the film too far uphill, by a mean 1.6 to 1.9 eV a molecule (47% to 57% of the mean size). Their spread doesn't show this error, and how it's shared among the steps is unknown.", "That check is of clean faces. Among spectators only two values were checked, water's binding among O on Ru and CO's barrier to burning among O on Rh (with 0.44 of a layer, against the measured 0.5), and the mean absolute error was 0.18 eV (20% of the mean size) in rev-vdW-DF2, 0.33 (37%) in r²SCAN+rVV10, 0.18 (21%) in optB88-vdW and 0.27 (30%) in RPBE. These are too few for a pass.", "A lower arrangement may exist. A fragment that is no step's reactant has seldom had such a start.", "Of 161 random states and tops on covered faces, a search twice as long from another seed found one lower by over 0.1 eV for 29 (18%), by 1.12 eV at most, and only a higher one for 25. It found one for 1 of the 2 that had none.", "In 14 random cases with no spin in the narrower cells, VASP's r²SCAN+rVV10 gave the saddles' heights over their two ends within 0.008 eV of this program's on average (1.0% of their mean size), and 0.04 eV at worst."], "outcome": "The top is a saddle that was converged on DFT's forces, with a negative curvature along its mode. DFT relaxations from its two sides gave the structures before and after it. Those could stop at 0.05 eV/Å, so either may be a shelf and no true minimum.", "top_above_the_reactants_eV": {"covered": {"rev-vdW-DF2": 0.06, "r²SCAN+rVV10": 0.06, "optB88-vdW": 0.05, "RPBE": -0.01, "range": "0.07 eV, of values near zero (0.01 eV without RPBE)"}}, "top_above_the_free_molecule_eV": {"covered": {"rev-vdW-DF2": -4.21, "r²SCAN+rVV10": -4.75, "optB88-vdW": -4.2, "RPBE": -2.59, "range": "2.16 eV, 55% of their mean size (0.55 eV without RPBE)", "signs": "agree"}}, "rates": {"about": "By transition-state theory, at kT/h over the highest in free energy of the top and the two sides, with no tunnelling, diffusion or count of equivalent paths. Where two fragments meet, a constant is per site, and is to be multiplied by both coverages. The adsorbate's atoms vibrate harmonically on a rigid slab, with imaginary modes and those under 50 cm⁻¹ raised to that, which understates the entropy of what is loosely bound. They leave out the layer's own vibrations and the entropy of its arrangements. The products apart have no energy here, so no rise to them is counted.", "°C": [200, 300, 400], "forward": {"rev-vdW-DF2_zero_point_change_to_the_top_eV": -0.01, "rev-vdW-DF2_prefactor_over_the_top_at_300_°C_per_s": "4.4e+12", "log10_rate_constant_per_s": {"rev-vdW-DF2": [12.1, 12.2, 12.3], "r²SCAN+rVV10": [12.1, 12.2, 12.3], "optB88-vdW": [12.2, 12.3, 12.3], "RPBE": [12.8, 12.8, 12.8], "range": [0.7, 0.6, 0.5], "range_without_RPBE": [0.1, 0.1, 0.0]}}, "from_the_gas": {"about": "Of an ideal gas that is trapped at every collision, and then either leaves or takes this step, on 15 sites a nm².", "collisions_per_site_and_s_at_10_Pa": [4900.0, 4400.0, 4100.0], "log10_chance_per_collision": {"rev-vdW-DF2": [0.0, 0.0, 0.0], "r²SCAN+rVV10": [0.0, 0.0, 0.0], "optB88-vdW": [0.0, 0.0, 0.0], "RPBE": [0.0, 0.0, 0.0], "range": [0.0, 0.0, 0.0], "range_without_RPBE": [0.0, 0.0, 0.0]}}}, "in_rev-vdW-DF2": {"apart": {"MoCl5*": "Mo to 4 Al; Cl to 1 Al (×3); Cl to 2 Al", "MoCl4*": "Mo to 4 Al; Cl to 1 Al (×4)"}, "along_the_path": {"before": {"eV_against_the_top_on_the_structures_mesh": -0.06, "parting_Mo1–Cl5_Å": 2.71, "bonded": "Mo to 4 Al; Cl to 1 Al (×3); Cl to 2 Al"}, "top": {"eV_against_the_top_on_the_structures_mesh": 0.0, "parting_Mo1–Cl5_Å": 3.42, "bonded": "Mo to 4 Al; Cl to 1 Al (×4)"}, "after": {"eV_against_the_top_on_the_structures_mesh": -0.49, "parting_Mo1–Cl5_Å": 4.27, "bonded": "Mo to 3 Al; Cl to 1 Al (×4); Cl to 2 Al"}}, "at_the_top": {"bonds_to_the_slab_Å": {"Mo1–Al(l)": [2.58, 2.71, 2.78, 2.83], "Cl3–Al(l)": [2.38], "Cl4–Al(l)": [2.28], "Cl5–Al(l)": [2.25], "Cl6–Al(l)": [2.28]}, "own_bonds_Å": {"Mo1–Cl2": 2.33, "Mo1–Cl3": 2.44, "Mo1–Cl4": 2.52, "Mo1–Cl6": 2.55}, "bader_charge_e": -3.36, "bader_charges_e": {"Mo1": 0.11, "Cl2": -0.5, "Cl3": -0.69, "Cl4": -0.73, "Cl5": -0.81, "Cl6": -0.74}, "work_function_eV": {"the_layer_alone": 4.59, "with_it": 5.41}, "moment_of_the_cell_μB": 0.35, "wavenumbers_cm-1": "22i 38 57 68 73 89 108 136 144 153 166 191 199 254 257 269 281 358", "structure_Å": "Mo1 0.00 0.00 4.19; Cl2 -0.30 -0.48 6.44; Cl3 1.04 2.19 4.46; Cl4 2.18 -1.23 4.52; Cl5 -0.59 -3.37 4.23; Cl6 -2.15 1.35 4.46; Al(l) -0.88 -1.35 2.17; Al(l) 1.13 1.46 2.20; Al(l) 1.76 -1.11 2.28; Al(l) -1.60 1.20 2.25; Al(l) 0.18 -3.95 2.19"}}, "notes": ["The clean face's top is no saddle.", "Where a top lies below the reactants or the products, the barrier is only the rise to the higher of those."], "doubts": ["Some of these results are doubtful; see the notes after them."], "notes_on_the_results": {"doubts": ["On PET-MAD 20 of 112 starts of MoCl5* broke up, so it may split as it lands. Its state is only the lowest that stayed whole.", "In rev-vdW-DF2 2 of 4 starts of MoCl5* on the clean face didn't stay as they were. The lowest of those became MoCl* + 4 Cl*, 1.61 eV below the given state, which may be short-lived.", "On PET-MAD 62 of 64 starts of MoCl5* on the clean face broke up, so it may split as it lands. Its state is only the lowest that stayed whole.", "On PET-MAD 29 of 112 starts of MoCl4* broke up, so it may split as it lands. Its state is only the lowest that stayed whole.", "In rev-vdW-DF2 4 of 5 starts of MoCl4* on the clean face didn't stay as they were. The lowest of those became MoCl2* + 2 Cl*, 0.98 eV below the given state, which may be short-lived.", "On PET-MAD 63 of 64 starts of MoCl4* on the clean face broke up, so it may split as it lands. Its state is only the lowest that stayed whole."]}, "run_times": ["a search for a fragment's layers with the learned potential PET-MAD (82 atoms): 610 s on 16 vCPUs (AMD EPYC).", "anneals by molecular dynamics, and relaxations with a learned potential, and not DFT (80 atoms): 119 s on one shared H100.", "relaxations with a learned potential, and not DFT (80 atoms): 1 s on one shared H100.", "rev-vdW-DF2 relaxation of a slab in our DFT code, 3 runs (80 atoms): 33 to 66 s each on 16 vCPUs (AMD EPYC, Intel Xeon).", "rev-vdW-DF2 single point on a slab in our DFT code, with a search for lower electronic states, 4 runs (80 to 86 atoms): 63 to 523 s each on 16 vCPUs (AMD EPYC, Intel Xeon).", "a search for a fragment's poses with the learned potential PET-MAD (86 atoms): 942 s on 16 vCPUs (AMD EPYC).", "a search for a step's saddles with the learned potential PET-MAD (86 atoms): 1,052 s on 16 vCPUs (Intel Xeon).", "rev-vdW-DF2 search for a saddle and its ends in our DFT code, with the learned potential PET-MAD choosing the steps (86 atoms): 2,451 s on 16 vCPUs (Intel Xeon).", "r²SCAN+rVV10 single point on a slab in our DFT code, with a search for lower electronic states, 2 runs (80 to 86 atoms): 371 to 493 s each on 16 vCPUs (AMD EPYC, Intel Xeon).", "optB88-vdW single point on a slab in our DFT code, with a search for lower electronic states, 2 runs (80 to 86 atoms): 86 to 404 s each on 16 vCPUs (AMD EPYC).", "RPBE single point on a slab in our DFT code, with a search for lower electronic states, 2 runs (80 to 86 atoms): 42 to 273 s each on 16 vCPUs (AMD EPYC).", "rev-vdW-DF2 force constants of an adsorbate by finite differences in our DFT code (86 atoms): 942 s on 16 vCPUs (AMD EPYC)."]}